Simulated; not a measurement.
{"formula": "NbFe2", "space_group": "P6_3/mmc", "property": "an error bar on a formation energy", "method": {"name": "BEEF-vdW's ensemble, starting from the crystal as relaxed in r²SCAN", "program": "VASP 6.6.1", "settings": {"compare": "elements"}, "run_in": "BEEF-vdW", "as_run": ["Energies in BEEF-vdW, by VASP. Each spread is one standard deviation over its ensemble of functionals, with the structures and densities held.", "The crystal was relaxed again in BEEF-vdW, from its ground state's magnetic order, and its volume fell by 1.9%."], "by_quantity": ["formation energy: BEEF-vdW, with its ensemble's spread"], "in_general": "The crystal, its elements and competing phases are relaxed in BEEF-vdW, which has an ensemble of variants (Wellendorff et al., 2012). All variants are GGAs with the same dispersion, so their spread misses shared errors. Of our 124 nonmagnetic compounds, 65% had a measured enthalpy within one spread. BEEF-vdW's formation enthalpies averaged 0.18 eV per atom too shallow for insulators, 0.12 for carbides, nitrides and borides, and about right for intermetallics. VASP gives the energies, their parts, forces and stresses, and ASE makes the ensemble's members from the parts. Our own scripts step the structures to their minima, take differences between phases, and work out the members' spread and shares."}, "notes": ["Energies in BEEF-vdW, by VASP. Each spread is one standard deviation over its ensemble of functionals, with the structures and densities held.", "It wasn't set against any competing phase.", "All the ensemble's functionals are GGAs, so its spread leaves out what a U or exact exchange would do to d or f electrons with moments. Our 124 test compounds had no moments."], "values": {"formation_energy_in_BEEF-vdW_in_eV_per_atom": -0.092, "spread_of_the_formation_energy_over_BEEF-vdW's_ensemble_in_eV_per_atom": 0.061}, "structure": {"cell": {"a": 4.889, "c": 7.955}, "sites": [["Nb", "4f", "1/3", "2/3", 0.0569], ["Fe", "2a", 0, 0, 0], ["Fe", "6h", 0.8311, 0.6622, 0.25]], "relaxed_in": "r²SCAN", "starting_structure": "a calculated one from the Materials Project"}, "notes_on_the_results": {"notes": ["The crystal was relaxed again in BEEF-vdW, from its ground state's magnetic order, and its volume fell by 1.9%.", "Formation energy: −0.092 eV per atom, with a spread of 0.061, from bcc Nb (space group Im-3m) and ferromagnetic bcc Fe (space group Im-3m)."], "on_the_method": {"uncertainty_of_the_calculation": {"formation energy": "0.06 eV per atom"}}}, "run_times": {"this_calculation": ["VASP, BEEF-vdW single point, 2 runs (12 atoms, spin-polarised): 2.9 min (48 k-points, light settings) and 9.7 min (320 k-points) on 16 vCPUs (AMD EPYC).", "The learned potential PET-OMat, finite-difference Hessian to precondition DFT's relaxation (12 atoms): 9 s on 4 vCPUs (AMD EPYC).", "VASP, BEEF-vdW relaxation (12 atoms, 144 k-points, spin-polarised, 3 steps): 16 min on 16 vCPUs (AMD EPYC).", "VASP, BEEF-vdW single point with its error ensemble, 3 runs: from 22 s (1 atom, 19×19×19 k-mesh) to 11 min (12 atoms, 320 k-points, spin-polarised) on 16 vCPUs (AMD EPYC), summing to 11 min.", "Together these used 11 vCPU-hours."]}}